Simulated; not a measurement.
{"formula": "Pd7InAs2Te2", "space_group": "I4/mmm", "property": "plasma frequency and Fermi velocity", "method": {"name": "r²SCAN", "program": "The DFT code and BoltzTraP2 26.3.1", "known_error": "In our tests on 28 metals, its plasma frequencies missed the measured ones by 13% in the median and were mostly too high, most of all in the magnets Fe and FeSn, at 1.7 and 2.6 times the measured."}, "notes": ["BoltzTraP2 interpolated the bands from 572 irreducible k-points. The sums over the Fermi surface are at 300 K, without spin–orbit coupling. The plasma frequency is Drude's, unscreened. All electrons are taken to have one mean free path λ, which isn't calculated. Correlations that make electrons heavier are left out."], "structure": {"cell": {"a": 3.956, "c": 29.573}, "sites": [["Pd", "2a", 0, 0, 0], ["Pd", "4e", 0, 0, 0.201], ["Pd", "8g", 0, 0.5, 0.0703], ["In", "2b", 0, 0, 0.5], ["As", "4e", 0, 0, 0.1188], ["Te", "4e", 0, 0, 0.2924]], "relaxed_in": "r²SCAN", "starting_structure": "a calculated one from the Alexandria database"}, "values": {"plasma_frequency_eV": 4.79, "rms_fermi_velocity_1e5_m_per_s": 7.81, "resistivity_times_mean_free_path_1e-16_ohm_m2": 17.9, "lowest_plasma_frequency_eV": 2.0, "highest_plasma_frequency_eV": 5.7, "resistivity_times_mean_free_path_along_best_axis_1e-16_ohm_m2": 13.3, "resistivity_times_mean_free_path_along_worst_axis_1e-16_ohm_m2": 58.1}, "ground_state": {"method": "r²SCAN", "program": "dft", "energy_above_hull_meV_per_atom": 35, "magnetic_order": "none"}, "notes_on_the_results": {"notes": ["The plasma frequency is 5.70 eV in the ab plane and 2.00 along c, with a root mean square of 4.79. On their own k-mesh, these sums have 0.28 states per eV and atom at the Fermi level.", "The resistivity times λ is 13.3 × 10⁻¹⁶ Ω m² in the ab plane and 58.1 along c, with a harmonic mean of 17.9."]}, "run_times": {"this_property": ["r²SCAN single point with band energies (12 atoms, 200 k-points, bands at 45 k-points): 21 s on 4 vCPUs (Intel Xeon).", "r²SCAN single point with band energies, 6 runs (12 atoms, 200 k-points): from 15 s (bands at 119 k-points) to 51 s (bands at 572 k-points) on 16 vCPUs, summing to 3.4 min.", "BoltzTraP2, band interpolation and Boltzmann transport, 4 runs (12 atoms, 9 bands): from 9 s (45 irreducible k-points) to 11 s (572 irreducible k-points) on 4 vCPUs (Intel Xeon), summing to 40 s.", "Together these used 58 vCPU-minutes."]}}